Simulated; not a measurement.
{"material": "Ag(111) on TeO₂(101) (paratellurite structure)", "family": "metal films on oxides and halides", "design": {"metal": "Ag(111)", "substrate": "TeO2(101)"}, "interface": "Ag(111) on TeO₂(101) (paratellurite structure)", "metal_structure": "fcc", "model": "A clean film on a clean face, at 0 K. It is strained to a common cell with at least six of its atoms to a layer, and never to a smaller one or a multiple of that, even where the two lattices match, so it usually meets the face at many different sites. The work of adhesion is the work to part them, or twice the metal's surface energy if that is less. The contact angle follows from it by the Young–Dupré equation.", "method": "r²SCAN+rVV10 with PAW at 450 eV, in the DFT code. The learned potential PET-MAD searched for the face's reconstruction and the film's placing, and DFT relaxed the lowest that it found, with the ceramic's lower half held and the film's outer layers rigid. There is no dipole correction. Each material's crystal and surface energy, and an insulator's band edges, were calculated once beforehand, and aren't among this design's timed runs.", "check_against_measurements": {"summary": "The work of adhesion was compared with published wetting, mostly read at second hand (Harding 1970, Ogino 1973, Li 1992, Gladkikh 2015, and others). Nearly all is of liquid drops, whose works were divided by 0.78, the median ratio of the liquids' measured tensions to the calculated surface energies. On 46 pairs, changes were 0.73 J/m² off, against 0.84 for predicting none, but changes of substrate alone were no better than predicting none, and Fe, Co and Ni on silica came out about 1 J/m² too low. So the least change is supported only for a change of metal. A single contact angle, fitted to all pairs, does better, at 0.60. Pairs that reacted in the laboratory were left out, though some are allowed here, such as Ti on MgO. The angle was not scored, and the height and the barrier are unchecked. Three pairs that were found later, on Y₂O₃ and BaTiO₃, were missed by 0.4 to 0.6 J/m², and leave those figures nearly as they are. Only 16 of the listed crystals were compared, so the rest are unchecked, as are films of Sb, Bi and compounds.", "properties": {"work of adhesion": {"bar": "missed, with an error in a change of 0.73 J/m² where at most 0.45 was allowed, and 73% of signs right where 80% were needed", "least_change_taken_as_resolved": "0.8 J/m²"}}, "failed": {"a work of adhesion's change between two substrates": "an error in a change of 0.68 J/m², against a bar of 0.45 and 0.60 for predicting no change"}}, "work_of_adhesion_J_per_m2": 0.59, "work_to_part_J_per_m2": 0.59, "work_to_part_before_sides_relax_J_per_m2": 0.69, "work_to_part_by_PET_MAD_J_per_m2": 0.38, "contact_angle_degrees": 122, "metal_surface_energy_J_per_m2": 1.24, "ceramic_surface_energy_mean_of_both_faces_J_per_m2": 0.53, "first_layer_above_highest_ceramic_atom_angstrom": 2.39, "first_layer_to_nearest_ceramic_atom": {"Ag–Te": {"least_angstrom": 2.94, "mean_angstrom": 3.37}, "Ag–O": {"least_angstrom": 2.45, "mean_angstrom": 3.03}}, "in_the_top_angstrom_of_a_cell_of_the_bare_face": "3 O and 2 Te", "area_angstrom2": 43.1, "film_principal_strains": [0.0419, -0.0408], "angle_as_laid_between_film_shortest_in_plane_bond_and_face_shortest_repeat_degrees": 32.1, "k_mesh": [5, 3, 1], "electron_barrier_with_HSE06_edges_eV": 1.38, "ceramic_HSE06_gap_on_its_mesh_eV": 4.25, "barrier_range_over_the_middle_atoms_eV": 0.19, "barrier_definition": "The bulk's HSE06 conduction edge, lined up on the electrostatic potential at the slab's middle atoms, less the slab's r²SCAN+rVV10 Fermi level. The range is the span of those atoms' line-ups. That span is between single sites of a thin, relaxed slab, and isn't the mean's error. In 173 test designs the innermost atoms alone moved the mean by at most about 0.25 eV.", "bulk_HSE06_and_r2SCAN_edges_seconds_on_16_CPUs": 32, "crystals": ["TeO₂ is indexed in P41212, with a = 4.788 Å, c = 7.630 Å, as DFT relaxed it. It started from the Crystallography Open Database's entry 1530871, which PET-MAD relaxed first."], "structure_relaxed_by_PET_MAD": {"cell_angstrom": [[0.0, 4.788, 0.0], [-9.008, 0.0, 0.0], [0.0, 0.0, 31.42]], "elements": ["Te", "O", "O", "O", "Te", "O", "O", "Te", "O", "O", "O", "Te", "Te", "O", "O", "O", "Te", "O", "O", "Te", "O", "O", "O", "Te", "Te", "O", "O", "O", "Te", "O", "O", "Te", "O", "O", "O", "Te", "Ag", "Ag", "Ag", "Ag", "Ag", "Ag", "Ag", "Ag", "Ag", "Ag", "Ag", "Ag", "Ag", "Ag", "Ag", "Ag", "Ag", "Ag", "Ag", "Ag", "Ag", "Ag", "Ag", "Ag"], "positions_angstrom": [[-6.805, 0.039, 5.586], [-8.862, 4.063, 5.708], [-5.053, 0.873, 5.5], [-2.329, 0.701, 5.995], [-3.59, 2.063, 6.303], [-7.541, 1.398, 6.652], [-6.134, 3.712, 7.036], [-0.887, 4.584, 7.188], [-2.133, 3.184, 7.422], [-8.699, 3.139, 8.345], [-4.24, 1.671, 8.042], [-6.954, 2.504, 8.329], [-3.885, 0.102, 9.475], [-6.538, 4.107, 9.624], [-2.103, 0.656, 9.65], [-8.51, 1.106, 10.205], [-0.969, 2.279, 10.493], [-4.771, 1.241, 10.691], [-3.429, 3.673, 11.215], [-7.194, 4.658, 11.335], [-8.689, 3.516, 11.639], [-6.113, 3.027, 12.189], [-1.621, 1.685, 12.199], [-4.317, 2.467, 12.359], [-1.237, 0.089, 13.487], [-4.005, 3.973, 13.898], [-8.492, 0.737, 13.607], [-5.986, 0.873, 14.484], [-7.333, 2.193, 14.748], [-2.122, 1.243, 14.79], [-0.67, 3.671, 15.177], [-4.626, 4.51, 15.605], [-5.986, 3.235, 16.039], [-3.218, 3.178, 16.441], [-8.258, 1.586, 16.275], [-1.449, 2.356, 16.296], [-6.354, 8.161, 18.71], [-4.854, 5.763, 18.828], [-9.344, 8.193, 18.905], [-7.843, 5.776, 18.683], [-12.382, 8.162, 18.88], [-10.86, 5.739, 18.928], [-6.376, 5.059, 21.13], [-4.874, 7.465, 21.184], [-9.317, 5.083, 21.211], [-7.822, 7.452, 21.168], [-12.378, 5.071, 21.219], [-10.864, 7.473, 21.231], [-6.351, 6.775, 23.567], [-4.849, 4.381, 23.567], [-9.353, 6.775, 23.567], [-7.852, 4.381, 23.567], [-12.356, 6.775, 23.567], [-10.854, 4.381, 23.567], [-6.35, 8.371, 25.92], [-4.849, 5.977, 25.92], [-9.353, 8.371, 25.92], [-7.852, 5.977, 25.92], [-12.356, 8.371, 25.92], [-10.854, 5.977, 25.92]]}, "structure_relaxed_by_DFT": {"cell_angstrom": [[0.0, 4.788, 0.0], [-9.008, 0.0, 0.0], [0.0, 0.0, 31.42]], "elements": ["Te", "O", "O", "O", "Te", "O", "O", "Te", "O", "O", "O", "Te", "Te", "O", "O", "O", "Te", "O", "O", "Te", "O", "O", "O", "Te", "Te", "O", "O", "O", "Te", "O", "O", "Te", "O", "O", "O", "Te", "Ag", "Ag", "Ag", "Ag", "Ag", "Ag", "Ag", "Ag", "Ag", "Ag", "Ag", "Ag", "Ag", "Ag", "Ag", "Ag", "Ag", "Ag", "Ag", "Ag", "Ag", "Ag", "Ag", "Ag"], "positions_angstrom": [[-6.805, 0.039, 5.586], [-8.862, 4.063, 5.708], [-5.053, 0.873, 5.5], [-2.329, 0.701, 5.995], [-3.59, 2.063, 6.303], [-7.541, 1.398, 6.652], [-6.134, 3.712, 7.036], [-0.887, 4.584, 7.188], [-2.133, 3.184, 7.422], [-8.699, 3.139, 8.345], [-4.24, 1.671, 8.042], [-6.954, 2.504, 8.329], [-3.885, 0.102, 9.475], [-6.538, 4.107, 9.624], [-2.103, 0.656, 9.65], [-8.51, 1.106, 10.205], [-0.969, 2.279, 10.493], [-4.771, 1.241, 10.691], [-3.439, 3.664, 11.176], [-7.196, 4.65, 11.333], [-8.678, 3.507, 11.611], [-6.108, 3.032, 12.175], [-1.61, 1.71, 12.188], [-4.315, 2.483, 12.35], [-1.242, 0.087, 13.485], [-4.019, 3.982, 13.836], [-8.493, 0.721, 13.598], [-5.976, 0.897, 14.456], [-7.342, 2.19, 14.721], [-2.12, 1.208, 14.775], [-0.698, 3.631, 15.095], [-4.624, 4.514, 15.548], [-5.978, 3.255, 15.964], [-3.251, 3.123, 16.363], [-8.222, 1.597, 16.26], [-1.463, 2.377, 16.294], [-6.367, 8.171, 18.67], [-4.874, 5.764, 18.772], [-9.36, 8.206, 18.804], [-7.85, 5.786, 18.642], [-12.408, 8.164, 18.798], [-10.883, 5.74, 18.856], [-6.395, 5.071, 21.058], [-4.885, 7.48, 21.094], [-9.333, 5.1, 21.113], [-7.853, 7.463, 21.07], [-12.39, 5.081, 21.128], [-10.875, 7.484, 21.127], [-6.364, 6.793, 23.452], [-4.863, 4.399, 23.452], [-9.367, 6.793, 23.452], [-7.865, 4.399, 23.452], [-12.369, 6.793, 23.452], [-10.868, 4.399, 23.452], [-6.364, 8.389, 25.805], [-4.863, 5.995, 25.805], [-9.367, 8.389, 25.805], [-7.865, 5.995, 25.805], [-12.369, 8.389, 25.805], [-10.868, 5.995, 25.805]]}, "run_times": ["search of a film's placings with PET-MAD (60 atoms): 41 s on 16 vCPUs (AMD EPYC).", "r²SCAN+rVV10 relaxation of a slab, 5 runs (24 to 60 atoms): 28 to 109 s each on 16 vCPUs (AMD EPYC).", "r²SCAN+rVV10 levels of a slab (60 atoms): 32 s on 16 vCPUs (AMD EPYC)."]}